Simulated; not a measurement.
{"formula": "ZrNb5C5", "space_group": "C2/m", "property": "Bader charges", "method": {"name": "r²SCAN, with Bader's analysis of the density", "program": "our DFT code", "known_error": "In our tests on over 100 crystals, our DFT code's and VASP's mean charges of an element differed by 0.01 e in the median, and by about 0.3 e at most, in perchlorates, where our DFT code's match a calculation with all the electrons."}, "notes": ["Sites are numbered by element in the order of the structure's list, and are given only where an element's atoms differ by 0.05 e or more.", "A Bader charge is not an oxidation state: in a salt it's usually smaller, and in an alloy it also counts how the atoms share the space.", "Our own script averages the atoms' charges, and gives any maximum of the density on a bond between two like atoms of a non-metal or metalloid to those atoms.", "Electrons between the atoms, as in an electride, count as an atom's unless the density has a maximum there."], "structure": {"cell": {"a": 10.04, "b": 4.536, "c": 6.342, "beta": 108.6}, "sites": [["Zr", "2a", 0, 0, 0], ["Nb", "2c", 0, 0, 0.5], ["Nb", "4i", 0.3256, 0, 0.6682], ["Nb", "4i", 0.3288, 0, 0.1599], ["C", "2b", 0, 0.5, 0], ["C", "4i", 0.1682, 0, 0.34], ["C", "4i", 0.1708, 0, 0.8312]], "relaxed_in": "r²SCAN", "starting_structure": "a calculated one from the Alexandria database"}, "values": {"mean_charges_e": {"Zr": 1.97, "Nb": 1.51, "C": -1.9}, "charges_of_unlike_sites_e": {"Nb1": 1.17, "Nb2": 1.63, "Nb3": 1.55, "C1": -1.92, "C2": -1.93, "C3": -1.86}, "mean_basin_volumes_Å3": {"Zr": 10.6, "Nb": 13.2, "C": 12.1}}, "ground_state": {"method": "r²SCAN", "program": "our DFT code", "energy_above_hull_meV_per_atom": 48, "magnetic_order": "none"}, "run_times": {"this_property": ["Our DFT code, r²SCAN single point with Bader charges (11 atoms, 672 k-points): 20 s on 16 vCPUs (Intel Xeon)."]}}